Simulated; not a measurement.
{"material": "amorphous La₀.₇Al₀.₃O₀.₉₁N₀.₃₉ on monolayer MoTe₂", "family": "amorphous insulators on monolayer channels", "design": {"channel": "MoTe2", "host": "La", "guest": "Al", "share": 0.3, "nitrogen": 0.3}, "what": "one periodic stack of amorphous La₀.₇Al₀.₃O₀.₉₁N₀.₃₉ and monolayer MoTe₂, with two interfaces", "formula": "Al18La42Mo12H8N24O58Te24", "method": "A stack is periodic, with one perfect trigonal prismatic sheet of 12 formula units between the two faces of a film of the insulator. The film was melted and quenched alone by the learned potential PET-MAD, with every mass set to 25 u, and four hydrogens on each face, which extra anions balance (two H₂O in an oxide). Restraints kept it within 21 Å, the anions apart, and each hydrogen on an anion near its face. That potential, with D3's dispersion, laid the sheet on the film and set the stack's height. Then r²SCAN+rVV10 relaxed its atoms for up to about eight steps at Γ, and r²SCAN at one other k-point lined up the sheet and the film's middle by the potentials at their atoms. The insulator's edges are medians over 6 cells of the glass alone, which PET-MAD quenched and r²SCAN relaxed. They are from PBE0 with 1/ε∞ of exact exchange, in one snapshot of PET-MAD's zero-point and 300 K vibrations. The sheet is cut from the 2H crystal, as r²SCAN+rVV10 relaxes that. Its edges are the free sheet's in HSE06, each moved as spin–orbit coupling moves r²SCAN's. The code is our DFT code, but for the crystal, the spin–orbit shifts and the glass's ε∞, which are VASP's.", "check_against_measurements": {"summary": "This method failed its check, against 20 barriers for holes by photoemission on MoS₂ and WS₂ of one or more layers. A change of insulator was 1.31 eV off (root mean square), where 0.5 was allowed and predicting no change gives 1.28. The values were 1.0 eV off, and the worst, one each of TiO₂ and ZnO, 2.5 eV. Three changes of channel on silica were 0.95 eV off, against 0.57. Six conduction edges by internal photoemission were from 0.4 eV too low to 1.4 eV too high. These figures are from before hydrogen was tethered to the anions in the melt. The channel's gap, which the barrier for electrons subtracts, is unchecked, as are the density, the permittivity and the bonds.", "properties": {}}, "caveats": ["The barriers rest on the dipoles of the film's faces, which the potential and the assumed amount of hydrogen set, and the standard errors leave that out. The potential feels no long-range field, and nothing keeps a film unpolarised. So a stack's barriers are for the film's middle, between faces whose own can differ by 2 eV. An insulator that is grown on a sheet may meet it quite differently, and its screening of the sheet's gap isn't included.", "A stack has a gap if r²SCAN gives it over 0.3 eV at its one k-point. The others are averaged in, and the mean is unsound if they are the majority.", "By our own rule, a cell is partly crystallised if its cations' strongest Bragg peak is over half a perfect crystal's. Glassy ones have 0.15 to 0.4 of it, and some lie between.", "The hybrid's gaps of these glasses can miss those of real films by about 2 eV either way. Silica's is 9.9 eV against a measured 8.9 (Afanas'ev and Stesmans, 2000).", "The quick quench leaves defects in some films, such as molecules of water, or silicon with under four anions."], "this_stack": {"electron_barrier_ev": null, "hole_barrier_ev": null, "r2scan_gap_at_one_k_point_ev": 0.179}, "mean_of_all_stacks": {"electron_barrier_ev": null, "hole_barrier_ev": null, "percent_with_a_gap": 25.0}, "partly_crystallised": false, "strongest_bragg_peak_of_the_cations": 0.225, "closest_pair_across_without_hydrogen": {"atoms": "Te–O", "angstrom": 2.8}, "hydrogens_on_no_anion": 0, "oxygens_with_two_or_more_hydrogens": 0, "quench_ps": 15.0, "structure_from_learned_potential": {"lattice_angstrom": [[12.271, 0.0, 0.0], [-6.135, 10.627, 0.0], [0.0, 0.0, 27.434]], "sites_fractional": [["Mo", 0.1842, 0.6681, 0.0693], ["Te", 0.8482, 0.333, 0.0046], ["Te", 0.8486, 0.3339, 0.1322], ["Mo", 0.3475, 0.002, 0.068], ["Te", 0.018, 0.6723, 0.0059], ["Te", 0.0161, 0.6692, 0.1345], ["Mo", 0.1855, 0.1706, 0.0701], ["Te", 0.8494, 0.8339, 0.0027], ["Te", 0.8499, 0.8355, 0.1364], ["Mo", 0.3479, 0.5007, 0.0693], ["Te", 0.0162, 0.1666, 0.0046], ["Te", 0.0166, 0.1699, 0.1331], ["Mo", 0.513, 0.8331, 0.0677], ["Te", 0.1836, 0.5024, 0.0024], ["Te", 0.1821, 0.5021, 0.1349], ["Mo", 0.5148, 0.3351, 0.0689], ["Te", 0.1813, 0.005, 0.004], ["Te", 0.1841, 0.0031, 0.1354], ["Mo", 0.6847, 0.6695, 0.0694], ["Te", 0.3485, 0.3348, 0.0032], ["Te", 0.3508, 0.3367, 0.1356], ["Mo", 0.8501, 0.9988, 0.0688], ["Te", 0.5162, 0.6663, 0.0038], ["Te", 0.5151, 0.6687, 0.1342], ["Mo", 0.6784, 0.1665, 0.0673], ["Te", 0.3473, 0.8343, 0.0022], ["Te", 0.3489, 0.8372, 0.1341], ["Mo", 0.8485, 0.5025, 0.0689], ["Te", 0.5134, 0.1688, 0.002], ["Te", 0.513, 0.167, 0.1329], ["Mo", 0.0155, 0.8387, 0.0699], ["Te", 0.6816, 0.5013, 0.0037], ["Te", 0.6827, 0.5006, 0.1342], ["Mo", 0.019, 0.3377, 0.0685], ["Te", 0.6826, 0.9991, 0.0027], ["Te", 0.6816, 0.9996, 0.1308], ["N", 0.4974, 0.4983, 0.8272], ["Al", 0.1002, 0.8043, 0.7862], ["O", 0.5387, 0.1983, 0.5044], ["La", 0.5417, 0.6772, 0.7698], ["N", 0.1492, 0.8896, 0.26], ["O", 0.5636, 0.8304, 0.712], ["O", 0.2806, 0.395, 0.7289], ["O", 0.837, 0.4589, 0.5637], ["La", 0.2275, 0.4282, 0.8271], ["O", 0.8066, 0.9558, 0.5272], ["N", 0.101, 0.7375, 0.3665], ["O", 0.6002, 0.0712, 0.3193], ["Al", 0.0109, 0.3733, 0.3042], ["La", 0.9177, 0.6852, 0.5646], ["Al", 0.6212, 0.161, 0.4617], ["O", 0.7175, 0.1892, 0.6908], ["La", 0.8911, 0.9531, 0.3803], ["La", 0.6243, 0.4535, 0.4323], ["N", 0.3505, 0.6805, 0.7999], ["O", 0.25, 0.3299, 0.3691], ["O", 0.5599, 0.3545, 0.3024], ["O", 0.0222, 0.2352, 0.6735], ["O", 0.4252, 0.2263, 0.6169], ["La", 0.6443, 0.7193, 0.5022], ["O", 0.8865, 0.0165, 0.7782], ["Al", 0.8537, 0.4016, 0.3939], ["La", 0.1271, 0.055, 0.8732], ["La", 0.5135, 0.1831, 0.357], ["O", 0.4572, 0.4991, 0.4206], ["O", 0.6727, 0.4432, 0.6523], ["O", 0.3826, 0.4837, 0.6271], ["O", 0.7775, 0.736, 0.7757], ["O", 0.3154, 0.7049, 0.3797], ["Al", 0.4483, 0.3306, 0.8186], ["O", 0.7025, 0.0978, 0.7859], ["O", 0.1354, 0.5356, 0.8691], ["La", 0.6442, 0.7209, 0.2688], ["Al", 0.9072, 0.8864, 0.796], ["N", 0.1057, 0.0374, 0.3415], ["O", 0.582, 0.5999, 0.699], ["O", 0.1776, 0.5122, 0.5672], ["N", 0.7829, 0.1008, 0.2554], ["O", 0.4872, 0.2947, 0.7608], ["La", 0.555, 0.9009, 0.3824], ["O", 0.5225, 0.908, 0.6041], ["O", 0.27, 0.8858, 0.8032], ["O", 0.7139, 0.1037, 0.4875], ["O", 0.8041, 0.5138, 0.3773], ["La", 0.7871, 0.6229, 0.6963], ["La", 0.0994, 0.187, 0.7385], ["La", 0.4384, 0.3718, 0.6829], ["La", 0.9499, 0.498, 0.9007], ["N", 0.3975, 0.2313, 0.421], ["N", 0.0158, 0.6785, 0.8335], ["La", 0.0, 0.4544, 0.5216], ["Al", 0.4298, 0.3573, 0.2798], ["Al", 0.1392, 0.6104, 0.3813], ["N", 0.2848, 0.2123, 0.2773], ["O", 0.6475, 0.2104, 0.597], ["N", 0.0125, 0.486, 0.4258], ["O", 0.2809, 0.9315, 0.6066], ["La", 0.2647, 0.813, 0.3011], ["Al", 0.2292, 0.0437, 0.2937], ["La", 0.747, 0.5586, 0.8278], ["La", 0.7482, 0.0269, 0.7166], ["La", 0.2768, 0.7516, 0.5738], ["O", 0.8444, 0.367, 0.8409], ["N", 0.0392, 0.2381, 0.3096], ["N", 0.9427, 0.1093, 0.4431], ["La", 0.2986, 0.0722, 0.7598], ["N", 0.7505, 0.6063, 0.4873], ["La", 0.8337, 0.3721, 0.6411], ["La", 0.0677, 0.0828, 0.5023], ["La", 0.2052, 0.0735, 0.6088], ["N", 0.789, 0.6366, 0.2601], ["O", 0.2079, 0.3125, 0.4655], ["Al", 0.091, 0.6513, 0.6747], ["La", 0.652, 0.2406, 0.7603], ["N", 0.0671, 0.6719, 0.5203], ["O", 0.69, 0.2727, 0.2318], ["La", 0.1908, 0.4588, 0.6607], ["La", 0.7083, 0.0743, 0.5721], ["O", 0.8437, 0.8881, 0.2931], ["Al", 0.3319, 0.3373, 0.4244], ["O", 0.4558, 0.045, 0.7254], ["O", 0.9746, 0.4369, 0.2518], ["O", 0.9918, 0.9164, 0.5733], ["O", 0.5768, 0.7361, 0.3418], ["O", 0.913, 0.8628, 0.8606], ["La", 0.2628, 0.7487, 0.8608], ["La", 0.8878, 0.1865, 0.8353], ["Al", 0.4016, 0.2036, 0.4872], ["O", 0.7907, 0.4832, 0.7554], ["Al", 0.8501, 0.9117, 0.5838], ["La", 0.4739, 0.0632, 0.6406], ["O", 0.2538, 0.0762, 0.5015], ["La", 0.3762, 0.5603, 0.351], ["O", 0.4538, 0.5089, 0.2798], ["Al", 0.7731, 0.1449, 0.3205], ["O", 0.4606, 0.8122, 0.2577], ["N", 0.04, 0.3237, 0.7843], ["La", 0.9765, 0.7948, 0.3047], ["O", 0.0185, 0.4833, 0.6883], ["O", 0.4499, 0.3567, 0.5132], ["O", 0.717, 0.3041, 0.4303], ["La", 0.6055, 0.3631, 0.5679], ["La", 0.9487, 0.0765, 0.2505], ["O", 0.9602, 0.6468, 0.6438], ["N", 0.1103, 0.7201, 0.734], ["La", 0.3044, 0.4226, 0.5439], ["O", 0.8478, 0.6193, 0.9032], ["La", 0.2162, 0.9853, 0.4079], ["O", 0.9088, 0.263, 0.5873], ["N", 0.5668, 0.3232, 0.8608], ["O", 0.7681, 0.0406, 0.3651], ["N", 0.0814, 0.2276, 0.8781], ["O", 0.8541, 0.0271, 0.6232], ["La", 0.5868, 0.0454, 0.2368], ["Al", 0.1718, 0.2098, 0.3237], ["Al", 0.9904, 0.1887, 0.6119], ["Al", 0.9769, 0.7657, 0.8808], ["O", 0.2413, 0.1453, 0.6915], ["O", 0.1385, 0.5031, 0.3351], ["O", 0.4679, 0.6552, 0.5472], ["La", 0.0001, 0.506, 0.7747], ["N", 0.1265, 0.2122, 0.5764], ["N", 0.0758, 0.9441, 0.7829], ["La", 0.7728, 0.4451, 0.2861], ["N", 0.3333, 0.0088, 0.3335], ["La", 0.0507, 0.3007, 0.4052], ["La", 0.9626, 0.6782, 0.4415], ["Al", 0.789, 0.0205, 0.4696], ["O", 0.2883, 0.2128, 0.8226], ["O", 0.0062, 0.8901, 0.437], ["La", 0.3464, 0.8063, 0.7334], ["N", 0.2519, 0.6823, 0.6545], ["N", 0.8578, 0.3158, 0.3389], ["O", 0.5158, 0.0484, 0.421], ["O", 0.7276, 0.7567, 0.5936], ["O", 0.1217, 0.8752, 0.9054], ["La", 0.5283, 0.7073, 0.6303], ["O", 0.6854, 0.8745, 0.4414], ["H", 0.4225, 0.7616, 0.2289], ["H", 0.7692, 0.2747, 0.2261], ["H", 0.0268, 0.4656, 0.2233], ["H", 0.8078, 0.6442, 0.2234], ["H", 0.5798, 0.2485, 0.8655], ["H", 0.5631, 0.3503, 0.8956], ["H", 0.4993, 0.5197, 0.8635], ["H", 0.0867, 0.2457, 0.9147]]}, "structure_after_r2scan": {"lattice_angstrom": [[12.271, 0.0, 0.0], [-6.135, 10.627, 0.0], [0.0, 0.0, 27.434]], "sites_fractional": [["Mo", 0.2418, 0.6342, 0.0666], ["Te", 0.8954, 0.3018, 0.9986], ["Te", 0.8938, 0.3017, 0.1342], ["Mo", 0.3743, 0.9514, 0.0663], ["Te", 0.0632, 0.6417, 0.0085], ["Te", 0.0613, 0.6373, 0.1274], ["Mo", 0.2467, 0.1358, 0.0702], ["Te", 0.895, 0.8046, 0.0003], ["Te", 0.8964, 0.8051, 0.1367], ["Mo", 0.3796, 0.4546, 0.0684], ["Te", 0.0646, 0.1327, 0.0088], ["Te", 0.0623, 0.1366, 0.1278], ["Mo", 0.5596, 0.8153, 0.0659], ["Te", 0.2291, 0.4676, 0.9986], ["Te", 0.2254, 0.4684, 0.1356], ["Mo", 0.5605, 0.3195, 0.0684], ["Te", 0.2276, 0.9728, 0.9986], ["Te", 0.2294, 0.9685, 0.1387], ["Mo", 0.7438, 0.6374, 0.0681], ["Te", 0.3928, 0.3014, 0.0006], ["Te", 0.3967, 0.3055, 0.1382], ["Mo", 0.8794, 0.9552, 0.0684], ["Te", 0.5616, 0.6336, 0.0073], ["Te", 0.562, 0.6374, 0.1279], ["Mo", 0.741, 0.1358, 0.0658], ["Te", 0.3925, 0.8012, 0.9977], ["Te", 0.3925, 0.8007, 0.134], ["Mo", 0.8796, 0.455, 0.0668], ["Te", 0.5577, 0.1365, 0.0064], ["Te", 0.5559, 0.1341, 0.1235], ["Mo", 0.0642, 0.8236, 0.0683], ["Te", 0.7238, 0.4692, 0.0002], ["Te", 0.7305, 0.4708, 0.1363], ["Mo", 0.0617, 0.3161, 0.0667], ["Te", 0.7286, 0.9683, 0.9986], ["Te", 0.7236, 0.9678, 0.1345], ["N", 0.4778, 0.5078, 0.8315], ["Al", 0.0803, 0.8122, 0.7896], ["O", 0.5378, 0.2096, 0.5013], ["La", 0.4768, 0.6408, 0.7636], ["N", 0.1435, 0.8967, 0.2589], ["O", 0.5277, 0.8244, 0.7172], ["O", 0.2878, 0.4313, 0.7308], ["O", 0.8202, 0.4616, 0.5641], ["La", 0.2008, 0.4323, 0.8413], ["O", 0.8021, 0.9656, 0.5261], ["N", 0.1033, 0.7488, 0.3636], ["O", 0.6008, 0.081, 0.3157], ["Al", 0.0098, 0.3834, 0.3023], ["La", 0.8999, 0.6875, 0.5641], ["Al", 0.6225, 0.1726, 0.4596], ["O", 0.7047, 0.1982, 0.6972], ["La", 0.8845, 0.9553, 0.38], ["La", 0.6226, 0.4647, 0.4308], ["N", 0.3017, 0.6674, 0.8038], ["O", 0.2477, 0.3397, 0.3672], ["O", 0.5522, 0.3556, 0.2962], ["O", 0.0249, 0.2549, 0.6724], ["O", 0.4103, 0.2274, 0.6183], ["La", 0.6366, 0.7291, 0.5007], ["O", 0.8706, 0.0298, 0.7802], ["Al", 0.8505, 0.4128, 0.3901], ["La", 0.0971, 0.0639, 0.8733], ["La", 0.5141, 0.1938, 0.3554], ["O", 0.4522, 0.5085, 0.4202], ["O", 0.6568, 0.4445, 0.6545], ["O", 0.3707, 0.4904, 0.6253], ["O", 0.766, 0.745, 0.7725], ["O", 0.3141, 0.7144, 0.3784], ["Al", 0.4243, 0.3393, 0.8217], ["O", 0.6767, 0.1021, 0.7922], ["O", 0.1091, 0.5389, 0.8847], ["La", 0.6404, 0.725, 0.2696], ["Al", 0.8878, 0.8955, 0.7951], ["N", 0.0996, 0.0465, 0.3392], ["O", 0.5683, 0.6059, 0.6961], ["O", 0.1669, 0.5221, 0.5675], ["N", 0.7861, 0.1071, 0.2536], ["O", 0.4671, 0.3046, 0.7646], ["La", 0.5539, 0.9095, 0.3799], ["O", 0.5259, 0.9207, 0.6082], ["O", 0.2489, 0.8919, 0.807], ["O", 0.7198, 0.1232, 0.4869], ["O", 0.7996, 0.5228, 0.3722], ["La", 0.773, 0.6306, 0.6965], ["La", 0.0914, 0.2134, 0.7417], ["La", 0.4264, 0.3775, 0.6813], ["La", 0.9134, 0.5004, 0.9006], ["N", 0.3971, 0.2431, 0.4177], ["N", 0.9995, 0.6875, 0.8387], ["La", 0.9859, 0.4595, 0.5221], ["Al", 0.4211, 0.3618, 0.2772], ["Al", 0.1369, 0.6189, 0.3793], ["N", 0.2744, 0.2183, 0.274], ["O", 0.6351, 0.2106, 0.5995], ["N", 0.0077, 0.4958, 0.423], ["O", 0.2689, 0.9409, 0.6079], ["La", 0.2694, 0.8278, 0.3019], ["Al", 0.2231, 0.052, 0.2924], ["La", 0.7211, 0.5752, 0.8267], ["La", 0.7104, 0.0215, 0.724], ["La", 0.2553, 0.7584, 0.5738], ["O", 0.8183, 0.3659, 0.84], ["N", 0.036, 0.2474, 0.3081], ["N", 0.941, 0.1138, 0.4415], ["La", 0.2798, 0.082, 0.7624], ["N", 0.749, 0.6214, 0.4835], ["La", 0.8202, 0.3765, 0.6433], ["La", 0.0651, 0.0875, 0.5014], ["La", 0.1899, 0.0791, 0.6131], ["N", 0.7863, 0.6364, 0.2554], ["O", 0.2034, 0.3204, 0.4633], ["Al", 0.0717, 0.6594, 0.6771], ["La", 0.6357, 0.2541, 0.7654], ["N", 0.0544, 0.6768, 0.5209], ["O", 0.6954, 0.2776, 0.2222], ["La", 0.1813, 0.4759, 0.658], ["La", 0.7052, 0.0841, 0.572], ["O", 0.841, 0.8888, 0.2906], ["Al", 0.3285, 0.3465, 0.4227], ["O", 0.4352, 0.05, 0.7287], ["O", 0.9741, 0.4456, 0.2487], ["O", 0.9851, 0.9227, 0.5727], ["O", 0.5806, 0.7404, 0.3432], ["O", 0.8852, 0.8658, 0.8597], ["La", 0.2359, 0.7494, 0.8648], ["La", 0.8637, 0.1913, 0.8383], ["Al", 0.3991, 0.2121, 0.4838], ["O", 0.7723, 0.4931, 0.7593], ["Al", 0.8446, 0.9214, 0.5827], ["La", 0.4628, 0.0649, 0.6434], ["O", 0.2515, 0.0805, 0.4946], ["La", 0.3732, 0.5688, 0.3504], ["O", 0.448, 0.5145, 0.2781], ["Al", 0.7748, 0.155, 0.3184], ["O", 0.4692, 0.8138, 0.2597], ["N", 0.0278, 0.3363, 0.7933], ["La", 0.9709, 0.7938, 0.3039], ["O", 0.0033, 0.4922, 0.6916], ["O", 0.4409, 0.3609, 0.512], ["O", 0.7135, 0.3133, 0.426], ["La", 0.5905, 0.3613, 0.5689], ["La", 0.9542, 0.0825, 0.2517], ["O", 0.9435, 0.6518, 0.644], ["N", 0.0857, 0.7285, 0.7363], ["La", 0.2961, 0.4308, 0.5426], ["O", 0.8198, 0.6299, 0.9049], ["La", 0.2135, 0.9957, 0.4065], ["O", 0.9033, 0.276, 0.589], ["N", 0.5387, 0.3247, 0.8637], ["O", 0.7682, 0.05, 0.3624], ["N", 0.0529, 0.2273, 0.8905], ["O", 0.8523, 0.039, 0.6219], ["La", 0.5927, 0.0469, 0.2347], ["Al", 0.1684, 0.2194, 0.3227], ["Al", 0.986, 0.2004, 0.6118], ["Al", 0.9517, 0.774, 0.883], ["O", 0.2265, 0.1602, 0.6951], ["O", 0.1374, 0.5127, 0.3331], ["O", 0.4609, 0.6618, 0.5458], ["La", 0.985, 0.5149, 0.7765], ["N", 0.1194, 0.2196, 0.5749], ["N", 0.0577, 0.9525, 0.7859], ["La", 0.7654, 0.4463, 0.2815], ["N", 0.3322, 0.0219, 0.331], ["La", 0.0447, 0.3075, 0.4049], ["La", 0.9607, 0.6877, 0.4408], ["Al", 0.787, 0.0323, 0.4691], ["O", 0.2609, 0.2302, 0.8244], ["O", 0.0039, 0.8972, 0.4344], ["La", 0.3211, 0.8126, 0.7367], ["N", 0.2328, 0.6942, 0.6563], ["N", 0.8551, 0.3255, 0.3354], ["O", 0.5176, 0.0567, 0.4195], ["O", 0.7209, 0.7661, 0.592], ["O", 0.0875, 0.8889, 0.9123], ["La", 0.52, 0.716, 0.6282], ["O", 0.6784, 0.8883, 0.4409], ["H", 0.4189, 0.7565, 0.2341], ["H", 0.7767, 0.2826, 0.2212], ["H", 0.0427, 0.4983, 0.2273], ["H", 0.8227, 0.6791, 0.2225], ["H", 0.5493, 0.2485, 0.8695], ["H", 0.542, 0.3586, 0.8979], ["H", 0.4831, 0.5331, 0.8673], ["H", 0.0217, 0.2495, 0.9216]]}, "definitions": "The barrier for holes is the channel's valence edge less the insulator's, and that for electrons is the insulator's conduction edge less the channel's. By our own rule, the glass's valence edge passes over one filled level for every 20 anions, which in oxides usually puts it 0.2 to 0.7 eV under the highest, and with nitrogen can put it further. Its conduction edge passes over up to as many empty levels that are spread over fewer than ten atoms.", "notes_on_the_results": {"why_null": "Most of this design's stacks have no gap, so charge can cross their interfaces and pin the line-up. The mean barriers are left null, as are those of each stack with no gap."}, "run_times": ["r²SCAN and HSE06 on the channel in our DFT code, 2 runs (3 to 12 atoms): 17 to 235 s each on 16 vCPUs (AMD EPYC, Intel Xeon).", "melt, quench and vibrations of the glass with PET-MAD, 6 runs (99 atoms): 1,739 to 2,345 s each on 4 vCPUs (AMD EPYC).", "r²SCAN relaxation of the glass in our DFT code, 6 runs (99 atoms): 188 to 431 s each on 16 vCPUs (AMD EPYC).", "levels of the glass in our DFT code, once with HSE06 and twice with dielectric-dependent PBE0, 6 runs (99 atoms): 230 to 363 s each on 16 vCPUs (AMD EPYC).", "melt and quench of the film with PET-MAD, 16 runs (150 atoms): 1,892 to 2,724 s each on 4 vCPUs (AMD EPYC).", "relaxation of the sheet on the film with PET-MAD and D3, 16 runs (186 atoms): 389 to 907 s each on 4 vCPUs (AMD EPYC).", "r²SCAN+rVV10 relaxation of the stack in our DFT code, 16 runs (186 atoms): 154 to 288 s each on 16 vCPUs (AMD EPYC, Intel Xeon)."]}